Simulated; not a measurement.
{"step": "Hf(cyclo[CCHCHCHCH])Cp(NH)Cl* → HfCp(NH)Cl* + cyclo[CCHCHCHCH]*", "abbreviations": {"Cp": "cyclopentadienyl, C5H5"}, "face": "HfN(100)", "about": "Part of a network of reactions for the thermal atomic layer deposition of HfN on itself. The slab was cut from the crystal at rev-vdW-DF2's lattice (a = 4.529 Å), and is 6.9 Å thick, with its lowest 50% of atoms held and Hf and N outermost. In rev-vdW-DF2 it had the lowest surface energy of 6 endings with the film's own formula, of 6 low-index faces that aren't polar, each in its smallest cell. In rev-vdW-DF2's tests of this slab with Cl, CO and an adatom, a finer k-mesh than the energies' moved an energy of adsorption by up to 0.02 eV (1.1%), a wider cell (where the site was the same) by 0.01 eV (0.6%), and more held layers by 0.07 eV (3.0%), where the percentages are of those energies' mean size. Its low work function can bring the program's warning of density in the vacuum, but 7.5 Å more vacuum moved the energies of NH₃, NH₂ and Br by at most 0.001 eV (0.1% of their binding). Vibrations are taken on a rigid slab, so by the reduced mass the stretch of a bond to one of its N, other than H's, can be a quarter or more too low.", "method": "Plane-wave PAW DFT in our DFT code. rev-vdW-DF2 made the structures and vibrations, from starts that learned potentials proposed, and r²SCAN+rVV10, optB88-vdW and RPBE are single points on those structures. optB88-vdW is close kin to rev-vdW-DF2, so their agreement shows little, and RPBE has no dispersion, so it binds large fragments too weakly. A star marks what is adsorbed. Each fragment is alone in its cell on a clean face, where a film that grows is crowded and rough. Energies are electronic, with no zero-point energy unless they say so. The slab is Hf60N60, with its lowest 60 atoms held, in a cell of 1.54 nm² by 27.5 Å, with a dipole correction. Its k-mesh is 2×2 shifted for structures and 3×3 shifted for energies, which are extrapolated from a Gaussian smearing of 0.2 eV. Each energy had a search for lower electronic states. rev-vdW-DF2's also tested for a magnet, and the other methods have spin only where it found one. Wavenumbers are with the slab held still, so by the reduced mass the stretch of a bond to one of its atoms is too low, by up to about half where that atom is much the lighter. Reactants and products are each at their lowest found, and apart, from runs that aren't among those timed here. Atoms count as bonded within 1.22 times the sum of their covalent radii plus 0.1 Å, and hollows of different stacking aren't told apart.", "search": "The learned potential PET-MAD began 32 scans, and refined the lowest, which it also tried at 24 other places. Another learned potential climbed from 32 copies of the lowest tops. DFT tried 1 of the lowest paths, and a lower one may exist. Moves between sites and conformers are taken to be faster than the step. One calculator jumped between all these structures, which is the likely cause of any warning on its trajectory's energy.", "known_errors": ["Against 15 barriers of small molecules on Ru, Rh, Ir and NiAl, derived from measurements (three are those of functionals that match molecular beams, one of them RPBE), the mean absolute error was 0.41 eV (46% of the mean size) in rev-vdW-DF2, 0.50 (55%) in r²SCAN+rVV10, 0.35 (39%) in optB88-vdW and 0.16 (18%) in RPBE. On average rev-vdW-DF2 put the 7 from the gas 0.56 eV (77%) too low, the 5 splittings on the surface 0.29 eV (31%) too low and the 3 recombinations 0.28 eV (22%) too high. In rev-vdW-DF2, 29 differences between them of over 0.2 eV (0.87 on average) were 58% off, and 86% had the right sign. So rev-vdW-DF2 missed our pass mark (0.2 eV and 25%, with differences under 50% off and 85% right in sign). RPBE met it. Trends between faces are barely tested. No measured case had a halogen, a precursor or a large ligand, or was on Mo or a silicide.", "In all 26 whole reactions that were checked against tabulated enthalpies (of metal halides, carbonyls and RuO₄), all four methods put the way from the gaseous precursor to the film too far uphill, by a mean 1.6 to 1.9 eV a molecule (47% to 57% of the mean size). Their spread doesn't show this error, and how it's shared among the steps is unknown.", "A random 162 steps were searched again on PET-MAD alone, about three times as hard and from another seed. In rev-vdW-DF2 its top was over 0.1 eV lower (about 14% of a typical barrier) in 24, and that much higher in 11. Only 10 of the lower ones were converged saddles that lead to the products, and those were at most 0.5 eV lower.", "As a test of the program alone, VASP made r²SCAN+rVV10 single points on the same structures for 1099 steps of smaller fragments without spin. Its barriers differed from our DFT code's by a mean 0.004 eV (0.6% of their mean size), and by at most 0.03."], "outcome": "The top is a saddle that was converged on DFT's forces, with a negative curvature along its mode. DFT relaxations from its two sides gave the structures before and after it. Those could stop at 0.05 eV/Å, so either may be a shelf and no true minimum. It's the highest point of a path of several stages, not all of which DFT followed.", "top_above_the_reactants_eV": {"rev-vdW-DF2": 0.92, "r²SCAN+rVV10": 0.85, "optB88-vdW": 0.94, "RPBE": 1.24, "range": "0.39 eV, 39% of their mean size (0.09 eV without RPBE)"}, "reaction_energy_eV": {"rev-vdW-DF2": 0.3, "r²SCAN+rVV10": 0.22, "optB88-vdW": 0.31, "RPBE": 0.5, "range": "0.28 eV, 84% of their mean size (0.09 eV without RPBE)", "signs": "agree"}, "rates": {"about": "By transition-state theory, at kT/h over the highest in free energy of the top and the two sides, with no tunnelling, diffusion or count of equivalent paths. Where two fragments meet, a constant is per site, and is to be multiplied by both coverages. The adsorbate's atoms vibrate harmonically on a rigid slab, with imaginary modes and those under 50 cm⁻¹ raised to that, which understates the entropy of what is loosely bound.", "°C": [200, 300, 400], "forward": {"rev-vdW-DF2_zero_point_change_to_the_top_eV": -0.05, "rev-vdW-DF2_prefactor_over_the_top_at_300_°C_per_s": "6.7e+11", "log10_rate_constant_per_s": {"rev-vdW-DF2": [2.5, 4.1, 5.3], "r²SCAN+rVV10": [3.2, 4.8, 5.8], "optB88-vdW": [2.3, 4.0, 5.2], "RPBE": [-0.9, 1.3, 2.9], "range": [4.1, 3.5, 2.9], "range_without_RPBE": [0.9, 0.8, 0.6]}}, "backward": {"rev-vdW-DF2_zero_point_change_to_the_top_eV": 0.02, "rev-vdW-DF2_prefactor_over_the_top_at_300_°C_per_s": "1.1e+12", "log10_rate_constant_per_s": {"rev-vdW-DF2": [5.2, 6.4, 7.2], "r²SCAN+rVV10": [5.1, 6.3, 7.2], "optB88-vdW": [5.1, 6.3, 7.2], "RPBE": [4.0, 5.4, 6.4], "range": [1.2, 1.0, 0.8], "range_without_RPBE": [0.1, 0.1, 0.0]}}}, "in_rev-vdW-DF2": {"apart": {"Hf(cyclo[CCHCHCHCH])Cp(NH)Cl*": "Hf to 2 Hf; C to 1 Hf (×2); Cl to 1 Hf; N to 1 Hf", "HfCp(NH)Cl*": "Hf to 4 Hf and 1 N; Cl to 1 Hf; N to 1 Hf", "cyclo[CCHCHCHCH]*": "C to 1 Hf (×3)"}, "along_the_path": {"before": {"eV_against_the_top_on_the_structures_mesh": -0.84, "parting_Hf1–C12_Å": 2.39, "bonded": "Hf to 4 Hf and 1 N; C to 1 Hf (×3); Cl to 1 Hf; N to 1 Hf"}, "top": {"eV_against_the_top_on_the_structures_mesh": 0.0, "parting_Hf1–C12_Å": 4.14, "bonded": "Hf to 4 Hf and 1 N; C to 2 Hf; C to 1 Hf (×4); Cl to 1 Hf; N to 1 Hf"}, "after": {"eV_against_the_top_on_the_structures_mesh": -0.29, "parting_Hf1–C12_Å": 4.9, "bonded": "Hf to 4 Hf and 1 N; C to 1 Hf (×4); Cl to 1 Hf; N to 1 Hf"}}, "at_the_top": {"bonds_to_the_slab_Å": {"Hf1–N(s)": [2.28], "Hf1–Hf(s)": [3.19, 3.22, 3.29, 3.39], "C12–Hf(s)": [2.46, 2.57], "C13–Hf(s)": [2.61], "C15–Hf(s)": [2.66], "C17–Hf(s)": [2.71], "C19–Hf(s)": [2.58], "Cl21–Hf(s)": [2.55], "N22–Hf(s)": [2.09]}, "own_bonds_Å": {"Hf1–C2": 2.54, "Hf1–C4": 2.49, "C2–C4": 1.43, "Hf1–C6": 2.48, "C4–C6": 1.42, "Hf1–C8": 2.52, "C6–C8": 1.42, "Hf1–C10": 2.56, "C2–C10": 1.42, "C8–C10": 1.42, "C12–C13": 1.44, "C13–C15": 1.43, "C15–C17": 1.43, "C12–C19": 1.44, "C17–C19": 1.43, "Hf1–Cl21": 2.52, "Hf1–N22": 2.03}, "bader_charge_e": -1.83, "bader_charges_e": {"Hf1": 1.79, "C2": -0.18, "C4": -0.19, "C6": -0.16, "C8": -0.15, "C10": -0.13, "C12": -0.46, "C13": -0.21, "C15": -0.21, "C17": -0.2, "C19": -0.23, "Cl21": -0.7, "N22": -1.43}, "work_function_eV": {"clean": 2.87, "with_it": 3.29}, "d_band_centre_of_the_bonded_atoms_when_clean_eV": 1.44, "largest_move_of_a_slab_atom_Å": 0.32, "wavenumbers_cm-1": "49i 38 61 71 77 93 116 117 128 152 202 221 232 261 266 270 277 296 324 477 495 567 576 599 606 619 678 695 706 752 762 768 779 794 806 825 830 835 878 888 977 988 1001 1004 1026 1049 1053 1062 1117 1119 1244 1256 1301 1340 1351 1355 1371 1418 1423 2964 3014 3042 3058 3106 3116 3133 3147 3153 3432", "structure_Å": "Hf1 0.00 0.00 2.35; C2 1.71 -1.25 3.74; H3 2.69 -1.49 3.33; C4 0.54 -2.06 3.64; H5 0.43 -3.02 3.14; C6 -0.50 -1.39 4.34; H7 -1.52 -1.76 4.46; C8 0.02 -0.17 4.86; H9 -0.53 0.56 5.45; C10 1.39 -0.10 4.50; H11 2.06 0.72 4.73; C12 -1.44 -3.87 2.02; C13 -2.04 -5.16 2.24; H14 -1.49 -6.10 2.36; C15 -3.45 -5.04 2.45; H16 -4.10 -5.81 2.88; C17 -3.75 -3.64 2.44; H18 -4.68 -3.22 2.85; C19 -2.53 -2.95 2.23; H20 -2.44 -1.85 2.33; Cl21 1.18 2.22 2.46; N22 -1.89 0.76 2.24; H23 -2.52 0.94 3.02; Hf(s) -2.10 1.03 0.18; Hf(s) 1.06 1.86 -0.06; Hf(s) -1.30 -2.17 0.09; Hf(s) 1.84 -1.29 -0.05; N(s) -0.15 -0.10 0.07; Hf(s) -0.58 -5.10 0.07; Hf(s) -3.64 -5.92 -0.06; Hf(s) -4.41 -2.85 -0.06"}}, "notes": ["Whatever has over nine atoms other than H is in a wider cell than the rest. Each energy is taken against its own cell's clean slab."], "run_times": ["a search for a fragment's poses with the learned potential PET-MAD (143 atoms): 2,240 s on 16 vCPUs (Intel Xeon).", "a search for a step's saddles with the learned potential PET-MAD (143 atoms): 2,260 s on 16 vCPUs (Intel Xeon).", "rev-vdW-DF2 search for a saddle and its ends in our DFT code, with the learned potential PET-MAD choosing the steps, 2 runs (143 atoms): 2,446 to 5,326 s each on 16 vCPUs (Intel Xeon).", "rev-vdW-DF2 relaxation of a slab in our DFT code (120 atoms): 125 s on 16 vCPUs (AMD EPYC).", "a run of our DFT code that needed more memory, 2 runs (120 to 143 atoms): 345 to 621 s each on 16 vCPUs (AMD EPYC, Intel Xeon).", "rev-vdW-DF2 single point on a slab in our DFT code, with a search for lower electronic states, 2 runs (120 to 143 atoms): 1,102 to 1,207 s each on 32 vCPUs (Intel Xeon).", "r²SCAN+rVV10 single point on a slab in our DFT code, with a search for lower electronic states, 2 runs (120 to 143 atoms): 994 to 1,812 s each on 16 vCPUs (Intel Xeon).", "optB88-vdW single point on a slab in our DFT code, with a search for lower electronic states, 2 runs (120 to 143 atoms): 261 to 323 s each on 16 vCPUs (AMD EPYC, Intel Xeon).", "RPBE single point on a slab in our DFT code, with a search for lower electronic states, 2 runs (120 to 143 atoms): 223 to 226 s each on 16 vCPUs (Intel Xeon).", "rev-vdW-DF2 single point on a slab in our DFT code, with a search for lower electronic states (120 atoms): 122 s on 16 vCPUs (AMD EPYC).", "searches for saddles and their ends with a learned potential, and not DFT (143 atoms): 33 s on one shared H100.", "rev-vdW-DF2 force constants of an adsorbate by finite differences in our DFT code, 4 runs (143 atoms): 2,046 to 3,458 s each on 16 vCPUs (AMD EPYC, Intel Xeon)."]}